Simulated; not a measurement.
{"material": "amorphous Hf₆₇Si₂₆Zr₇ oxide", "nominal_atomic_percent": {"Hf": 22.33, "O": 66.67, "Si": 8.67, "Zr": 2.33}, "how_its_cells_were_made": "The learned potential PET-MAD-S 1.6 cooled 6 melts of about 100 atoms (starting temperature 4200 to 4400 K) at 92 to 98 K/ps, with its pressure corrected to DFT's, to 45% of their starting temperature, and then to 300 K in a few ps. VASP, in r²SCAN+rVV10 without spin, then relaxed each glass's atoms and volume at 0 K. Springs kept the hot anions from pairing. So fast a quench leaves more disorder than a real glass has, and the composition may really crystallise or unmix.", "cell": "Number 5 of 6. One cell's values scatter about the glass's.", "atoms_in_the_cell": {"Hf": 22, "O": 66, "Si": 8, "Zr": 3}, "structure": {"method": "A learned potential's quench, last relaxed in r²SCAN+rVV10 by our DFT code.", "cubic_cell_side_angstrom": 10.829, "positions_angstrom": {"Hf": [[1.88, 1.76, 3.74], [7.84, 9.3, 5.98], [10.57, 9.64, 4.3], [7.31, 8.21, 9.13], [1.46, 10.83, 1.14], [3.87, 8.32, 10.35], [3.47, 4.02, 0.61], [9.51, 8.4, 0.82], [8.69, 6.69, 3.96], [0.03, 3.49, 1.56], [9.16, 6.42, 7.33], [1.55, 4.68, 7.96], [3.8, 8.19, 6.7], [5.33, 3.4, 3.24], [10.63, 3.82, 5.39], [10.36, 1.24, 6.91], [4.65, 10.54, 4.19], [6.41, 5.29, 5.79], [6.29, 5.71, 1.24], [0.93, 6.71, 4.99], [5.33, 5.48, 8.59], [5.11, 0.67, 1.19]], "O": [[1.53, 4.8, 1.06], [5.76, 1.4, 3.36], [6.91, 3.61, 1.82], [9.82, 5.0, 0.63], [9.37, 4.96, 8.7], [0.34, 3.23, 3.46], [9.25, 2.4, 0.72], [7.16, 5.83, 3.06], [7.33, 7.79, 1.11], [10.39, 10.24, 0.78], [5.51, 7.3, 9.7], [7.12, 1.08, 0.99], [10.05, 0.92, 8.84], [4.49, 2.54, 1.4], [8.76, 8.44, 7.63], [3.91, 10.17, 6.25], [0.38, 3.14, 7.4], [3.35, 8.65, 8.56], [9.2, 2.46, 5.69], [0.99, 5.8, 9.49], [5.49, 9.56, 0.14], [7.28, 7.58, 5.18], [8.05, 0.58, 6.82], [4.61, 4.99, 2.1], [0.79, 0.12, 3.19], [2.71, 9.19, 1.06], [4.92, 7.53, 1.63], [5.44, 1.26, 7.23], [7.21, 1.05, 9.24], [6.68, 3.38, 4.77], [3.42, 5.14, 8.11], [3.1, 3.43, 3.42], [2.89, 6.68, 0.28], [8.73, 10.37, 4.49], [0.92, 1.93, 5.42], [9.38, 8.24, 2.8], [0.07, 10.34, 6.09], [1.26, 8.29, 3.67], [1.95, 4.63, 5.54], [3.65, 1.45, 5.17], [0.44, 7.39, 0.82], [7.23, 6.47, 7.99], [4.95, 4.75, 10.44], [9.99, 7.81, 5.36], [9.05, 7.13, 10.01], [1.44, 2.05, 1.49], [4.18, 0.89, 10.23], [8.32, 9.54, 10.32], [6.34, 10.51, 5.22], [2.88, 1.3, 7.85], [3.39, 0.38, 2.59], [6.49, 9.66, 7.84], [7.39, 5.21, 10.48], [3.98, 8.59, 4.19], [6.11, 4.21, 7.32], [4.63, 4.85, 4.75], [2.5, 6.07, 3.6], [0.14, 5.65, 6.69], [1.67, 0.51, 10.08], [2.58, 3.06, 9.78], [8.54, 1.96, 3.11], [2.12, 7.43, 6.35], [8.5, 5.35, 5.74], [5.87, 9.84, 2.55], [10.38, 5.51, 3.99], [5.08, 6.7, 6.72]], "Si": [[6.04, 8.7, 1.45], [1.31, 6.21, 0.17], [3.93, 0.91, 6.7], [7.89, 2.32, 1.7], [3.07, 4.75, 4.37], [8.95, 5.46, 10.17], [6.74, 0.48, 7.84], [2.84, 1.46, 9.5]], "Zr": [[8.87, 0.65, 10.29], [2.98, 7.85, 2.67], [7.55, 1.48, 4.78]]}}, "density": {"method": "The volume that VASP's r²SCAN+rVV10 gave after the learned potential's quench.", "known_error": "It was 4% from the measured density (root mean square) in 45 oxide glasses and dense films.", "g_per_cm3": 7.17}, "thermal_conductivity": {"method": "Calculated by the harmonic theory of Allen and Feldman, in r²SCAN+rVV10 without spin, by our plane-wave PAW DFT code. That relaxed the cell's atoms again at its volume, to 0.003 eV/Å, and found its force constants by perturbation theory, at 500 eV and Γ. They were interpolated to 4×4×4 wavevectors, with the long-ranged forces of the Born charges. A mode's diffusivity sums its couplings to the others by the heat flux, and we gave that sum's delta function a Gaussian's standard deviation of 1.2 meV, which is four spacings of the lower half of the modes. The modes have Bose–Einstein statistics, and the structure is frozen at every temperature. Anharmonicity, the long free paths of sound waves, any electrons' heat and a film's interfaces are left out.", "known_error": "It usually reads low, and it failed its check on films. For about 55 bulk oxide glasses at room temperature, it gave a median 0.8 of the measured value, and 0.65 to 1.1 for eight in ten. About a quarter of those were measured as diffusivities, which we multiplied by our own heat capacities. For 19 oxide and nitride films the median was 0.8 too, but that range was 0.5 to 1.6, and it predicted the changes between one laboratory's films no better than assuming none. In–Zn and In–Ga–Zn oxides read 0.45 to 0.75, and no oxide of Hf or Zr could be checked. Other temperatures are nearly unchecked, and the cold values can be much lower still, as Si₃N₄'s was at 100 K.", "at_300_k_w_per_m_k": 0.719, "along_x_y_and_z_at_300_k_w_per_m_k": [0.735, 0.71, 0.712], "by_temperature_w_per_m_k": {"100 K": 0.366, "150 K": 0.498, "200 K": 0.596, "250 K": 0.667, "300 K": 0.719, "400 K": 0.786, "500 K": 0.825, "600 K": 0.849}}, "dielectric_response": {"method": "Perturbation theory in r²SCAN+rVV10 by our DFT code, on a shifted 2×2×2 mesh, with the ions' part from the harmonic modes at Γ. One soft mode can dominate that part in a cell.", "known_error": "These weren't themselves checked against measurements. In 356 oxide cells both constants were a median 2% above those of a method in VASP, whose static constant erred by about 25% against measured oxides. That one was 1.6 to 1.8 times too high for five of nine films with much La or Zr, and only 0.4 to 0.6 of the four highest measured constants, those of Nb₂O₅, SrTa₂O₆, LaLuO₃ and a bismuth borate.", "electronic_dielectric_constant": 3.78, "static_dielectric_constant": 19.6, "mean_born_charges_e": {"Hf": 4.85, "O": -2.27, "Si": 3.48, "Zr": 5.06}}, "run_times": ["r²SCAN+rVV10 relaxation, perturbation theory with a field and Allen–Feldman sums in our DFT code (99 atoms): 694 s on 16 vCPUs (AMD EPYC)."]}